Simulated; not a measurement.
{"formula": "HfFe3P2", "space_group": "C2/m", "property": "orbital make-up of the electronic states", "method": {"name": "r²SCAN, with Löwdin's projections of the states", "program": "our DFT code", "known_error": "In our tests on 61 crystals, our DFT code and VASP agreed within 0.05 eV on a centre and 1 point on a share nine times in ten, but another choice of orbitals often changes a share by 10 to 60% of itself, and typically moves a centre by 0.1 eV, or by 0.3 for an early metal's d and 0.7 for a metal's p."}, "notes": ["Our DFT code projects the states on free atoms' orbitals, made orthogonal by Löwdin's method, and our own script averages over energy, so counts and shares are approximate.", "A shell's centre is the mean energy of the middle 80% of its filled states, over all its element's atoms, and its marks are the means around their 10% and 90% points. Its count includes its share of the bonds, so a formally empty shell has one too.", "Energies are from the Fermi level, and states are counted down to −12 eV, or −17 for Hf 5d and P 3p. A shell may have gaps between its marks, so its centre is a mean and needn't be a level. Weight in a distant band can pull a mark far out, and the centre too.", "Densities of states are of both spins, and are converged to about 5%, except beside narrow peaks and in dips. Those at the Fermi level are averaged over about 0.1 eV, so beside a steep edge they take in its tail.", "The rest of the states lies in shells that aren't named, such as most elements' outer s, or in no orbital, as between the atoms. Most metals' empty p shells aren't projected on, so their neighbours' counts and shares take in part of that weight.", "These states are calculated without spin–orbit coupling, which would split Hf 5d.", "The remaining notes are on the crystal's structure and ground state.", "r²SCAN puts the magnetic metals Cr, Fe and Co too low in energy beside many of their compounds, so one that has been made can seem unstable, most of all where that element is among its competing phases.", "In square sheets of Fe in tetrahedra, r²SCAN gives moments that are too large, and often a gap. Real crystals with such sheets are mostly metals, with smaller moments or, as in FeSe and LiFeAs, no magnetic order.", "r²SCAN can give a metal moments that are too large, or that the real one lacks, and can choose the wrong order."], "caution": "The crystal's structure or ground state is in some doubt; see the notes after the results.", "values": {"filled_shells": {"Hf 5d": {"electrons_per_atom": 3.3, "centre_eV": -3.43, "lower_mark_eV": -9.1, "upper_mark_eV": -0.7}, "Fe 3d": {"electrons_per_atom": 6.9, "centre_eV": -2.6, "lower_mark_eV": -5.3, "upper_mark_eV": -0.8}, "P 3p": {"electrons_per_atom": 3.7, "centre_eV": -5.57, "lower_mark_eV": -7.6, "upper_mark_eV": -2.7}}, "states_at_the_fermi_level_per_eV_per_atom": 0.37, "mean_states_per_eV_per_atom_in_ranges_from_the_fermi_level": {"−1.5 to 0 eV": 0.75, "−0.3 to 0 eV": 0.4, "0 to 0.3 eV": 0.51, "0 to 1.5 eV": 0.68}, "shares_at_the_fermi_level_percent": {"Fe 3d": 70, "Hf 5d": 18, "P 3p": 7, "the rest": 6}, "states_at_the_fermi_level_per_eV_per_atom_of_its_element": {"Hf 5d": 0.39, "Fe 3d": 0.52, "P 3p": 0.075}}, "structure": {"cell": {"a": 14.591, "b": 3.657, "c": 8.773, "beta": 105.73}, "sites": [["Hf", "2a", 0, 0, 0], ["Hf", "4i", 0.1597, 0, 0.7043], ["Fe", "2d", 0, 0.5, 0.5], ["Fe", "4i", 0.0393, 0, 0.3529], ["Fe", "4i", 0.2119, 0, 0.3918], ["Fe", "4i", 0.3201, 0, 0.0257], ["Fe", "4i", 0.3815, 0, 0.796], ["P", "4i", 0.1991, 0, 0.1354], ["P", "4i", 0.3534, 0, 0.5358], ["P", "4i", 0.458, 0, 0.2066]], "relaxed_in": "r²SCAN", "starting_structure": "a calculated one from the Alexandria database"}, "ground_state": {"method": "r²SCAN", "program": "our DFT code", "energy_above_hull_meV_per_atom": 37, "magnetic_order": "ferrimagnetic", "kind_of_order_is_decided_in_this_method": false}, "notes_on_the_results": {"notes": ["Within 1.5 eV of the Fermi level the density of states, per eV and atom and averaged over about 0.1 eV, is highest (1.07) at −1.40 eV. Within 1.5 eV of the Fermi level it is lowest (0.35) at −0.10 eV.", "The remaining notes are on the crystal's structure and ground state.", "The magnetic order is undecided, since the lowest states are too close to rank with confidence."]}, "run_times": {"this_property": ["Our DFT code, r²SCAN single point with density of states (18 atoms, 500 k-points, 2,888-point k-mesh for the density of states, spin-polarised): 9.3 min on 16 vCPUs (Intel Xeon)."]}}